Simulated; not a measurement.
{"formula": "TaNbSn", "space_group": "I4mm", "property": "Bader charges", "method": {"name": "r²SCAN, with Bader's analysis of the density", "program": "our DFT code", "known_error": "In our tests on over 100 crystals, our DFT code's and VASP's mean charges of an element differed by 0.01 e in the median, and by about 0.3 e at most, in perchlorates, where our DFT code's match a calculation with all the electrons."}, "notes": ["A Bader charge is not an oxidation state: in a salt it's usually smaller, and in an alloy it also counts how the atoms share the space.", "Our own script averages the atoms' charges, and gives any maximum of the density on a bond between two like atoms of a non-metal or metalloid to those atoms.", "Electrons between the atoms, as in an electride, count as an atom's unless the density has a maximum there.", "The values leave out spin–orbit coupling."], "values": {"mean_charges_e": {"Ta": 0.22, "Nb": 0.32, "Sn": -0.54}, "mean_basin_volumes_Å3": {"Ta": 18.5, "Nb": 17.2, "Sn": 21.4}}, "structure": {"cell": {"a": 3.547, "c": 9.087}, "sites": [["Ta", "2a", 0, 0, 0], ["Nb", "2a", 0, 0, 0.3471], ["Sn", "2a", 0, 0, 0.6738]], "relaxed_in": "r²SCAN", "starting_structure": "a calculated one from the Alexandria database"}, "ground_state": {"method": "r²SCAN", "program": "our DFT code", "energy_above_hull_meV_per_atom": 34, "magnetic_order": "none"}, "run_times": {"this_property": ["Our DFT code, r²SCAN single point with Bader charges (3 atoms, 4,000 k-points): 23 s on 4 vCPUs (AMD EPYC)."]}}